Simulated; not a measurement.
{"formula": "CaBi2", "space_group": "I4_1/amd", "property": "optical response and colour of a metal", "method": {"name": "r²SCAN+rVV10", "program": "dft", "known_error": "In our tests on 21 metals, its reflectance near 633 nm missed the measured one by 4 percentage points in the median, but by 19 to 28 in copper, TiN and AuAl₂, and in an earlier test by 38 in VN."}, "notes": ["The spectrum is that of independent particles, without local fields or spin–orbit coupling. The free electrons' damping isn't calculated, but taken as 0.1 eV. The transitions between bands are smeared by 0.1 eV, and their lifetimes, which would smooth peaks and dips, are left out.", "A reflectance is a flat surface's at normal incidence, and the colour is that of its mirror reflection in daylight. They and ε are means over polarisations. The film is free-standing and has that mean ε, and the sunlight is AM1.5G. The sphere is far smaller than the wavelength, and a value for a range is a mean over photon energy.", "The lowest plasmon is taken as the first energy at which ε₁ rises through zero with an ε₂ under 2, or under 5 if that zero is sharp. The strongest peak of energy loss can lie far higher. Over 8 eV ε₁ often grazes zero, so the plasmon can be many eV wide, and another zero could have counted. Its energy hasn't been tested against measurement."], "values": {"unscreened_plasma_energy_of_free_electrons_eV": 4.39, "least_unscreened_plasma_energy_over_polarisations_eV": 1.41, "polarisation_of_plasmon_and_onset": "across c", "lowest_plasmon_eV": 13.71, "interband_onset_eV": null, "reflectance_percent": {"450 nm": 56, "550 nm": 62, "633 nm": 64, "650 nm": 63}, "permittivity_at_633_nm": {"ε1": -7.6, "ε2": 22}, "interband_ε2": {"0.5 eV": 56, "0.75 eV": 39, "1 eV": 35, "1.25 eV": 28, "1.5 eV": 24, "2 eV": 20, "3 eV": 10, "5 eV": 5.4}, "plasmonic_quality_−ε1/ε2_at_633_nm": 0.35, "colour_CIELAB": {"L*": 83, "a*": 0, "b*": 5, "C*": 5}, "sunlight_absorbed_by_an_opaque_piece_percent": 35, "daylight_through_a_10_nm_film_percent": 24, "width_of_hyperbolic_range_eV": 0.14, "absorption_of_a_small_sphere_in_water_um2_per_um3": {"400 to 700 nm": 19, "700 to 1350 nm": 4.2}, "mean_interband_ε2_from_800_to_2500_nm": 35}, "structure": {"origin_choice": 2, "cell": {"a": 4.62, "c": 34.359}, "sites": [["Ca", "8e", 0, 0.25, 0.3], ["Bi", "8e", 0, 0.25, 0.121], ["Bi", "8e", 0, 0.25, 0.7818]], "relaxed_in": "r²SCAN+rVV10", "starting_structure": "a guess, made by putting other elements into another crystal's structure, and relaxing or resizing it with learned potentials"}, "ground_state": {"method": "r²SCAN+rVV10", "program": "dft", "energy_above_hull_meV_per_atom": 12, "magnetic_order": "none"}, "notes_on_the_results": {"notes": ["The free electrons' plasma energy is 4.39 eV (5.3 across c and 1.4 along c). The plasmon is given for light polarised across c, where the crystal conducts best. With the transitions between bands, the lowest plasmon lies at 13.71 eV, where that polarisation's ε₁ rises through zero and ε₂, with the free electrons' part, is 0.38.", "For light polarised across c, the ε₂ of the transitions between bands is already over 1 at 0.3 eV, the lowest energy that is looked at, so no onset is given. A clear window, in which it stays under 1 just above the plasmon, is looked for only where the plasmon lies under 5 eV.", "At 633 nm, depending on the polarisation, it reflects 66% across c and 61% along c, a contrast of 5 points.", "The absorption of a small sphere of it in water has no strong, clear peak between 0.5 and 5 eV, but rises to 97 μm² per μm³ by 5 eV. The sphere's plasmon needs ε₁ near −3.5 and a small ε₂.", "From 0.33 eV to 0.47 eV the crystal is hyperbolic: ε₁ is negative for one polarisation and positive for another, and in both larger in size than ε₂. The loss matters least at 0.40 eV, where ε is −196 + 121i across c and 46 + 37i along c. Its lower end is set by the positive ε₁, and just beyond it ε is 35 + 37i along c. Its upper end is set by the positive ε₁, and just beyond it ε is 45 + 47i along c.", "The remaining notes are on the crystal's structure and ground state.", "The crystal lies 12 meV per atom above another structure of this formula, a measured one (COD 7226121) in space group Cmcm."]}, "run_times": {"this_property": ["r²SCAN+rVV10 single point with independent-particle optics (12 atoms, 200 k-points, 202 bands, k·p interpolation between the k-points): 2.2 min on 4 vCPUs (AMD EPYC)."]}}